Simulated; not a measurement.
{"formula": "VSe2F5", "space_group": "P-1", "property": "orbital make-up of the electronic states", "method": {"name": "r²SCAN+U+rVV10 (U = 1 eV on V), with Löwdin's projections of the states", "program": "our DFT code", "known_error": "In our tests on eleven compounds of Cr to Ni, VASP's U, which acts on other orbitals than our DFT code's, gave the d states 1 to 9 points more of the valence edge, in one made the lowest empty state another band's, and moved the d states' centre up by up to 0.4 eV and the anion's p down by up to 0.6 in the five where those were compared, while another choice of orbitals often changes a share by 10 to 60% of itself."}, "notes": ["Our DFT code projects the states on free atoms' orbitals, made orthogonal by Löwdin's method, and our own script averages over energy, so counts and shares are approximate.", "The remaining notes are on the crystal's structure and ground state.", "The crystal's structure is within 0.1 Å of space group C2/m.", "In our tests on five chlorides and bromides, the gap in r²SCAN with a U was up to 1.5 eV too narrow. We have tested no fluoride, whose gap may be several eV too narrow.", "r²SCAN+U+rVV10 can choose the wrong magnetic order, or give one to a crystal that really has none.", "A U can give moments to a compound with one d electron that really has none, as it does the metal SrVO₃, and VO₂, whose ions really pair."], "caution": "The crystal's structure or ground state is in some doubt; see the notes after the results.", "values": {"filled_shells": null, "shares_of_the_band_edges_percent": null}, "structure": {"cell": {"a": 3.729, "b": 5.662, "c": 6.331, "alpha": 91.44, "beta": 90.23, "gamma": 109.06}, "sites": [["V", "1a", 0, 0, 0], ["Se", "2i", 0.318, 0.6338, 0.5438], ["F", "1d", 0.5, 0, 0], ["F", "2i", 0.1595, 0.3214, 0.954], ["F", "2i", 0.0345, 0.0676, 0.293]], "relaxed_in": "r²SCAN+U+rVV10 (U = 1 eV on V)", "starting_structure": "a calculated one from the Alexandria database"}, "ground_state": {"method": "r²SCAN+U+rVV10", "program": "our DFT code", "energy_above_hull_meV_per_atom": 81, "magnetic_order": "antiferromagnetic"}, "notes_on_the_results": {"notes": ["A run for this analysis departs from the ground state's: the gap between the same k-points is 0.08 eV in place of 0.20. So one of the two isn't converged, or they are in different states. For that reason its figures, which follow, don't count as the crystal's values. Filled states per atom, of the shells that this analysis covers, with their centre, and in brackets their mean energies around the 10% and the 90% mark: V 3d, 2.7 electrons at −4.43 eV (−6.85 to −0.46); Se 4p, 3.5 electrons at −3.26 eV (−5.89 to −0.96); F 2p, 5.5 electrons at −4.45 eV (−6.36 to −2.93). Energies are from the valence-band top, and states are counted down to −12 eV. A shell may have gaps between its marks, and a little weight in a distant band can pull either one far out. The U lowers the filled states of the shell that it acts on and raises the empty ones, so these figures depend on its size.", "A run for this analysis departs from the ground state's: the gap between the same k-points is 0.08 eV in place of 0.20. So one of the two isn't converged, or they are in different states. For that reason its figures, which follow, don't count as the crystal's values. States within 0.3 eV of the valence-band top: 85% Se 4p, 8% V 3d and 7% F 2p. The highest filled state itself is 96% Se 4p and 3% F 2p. States within 0.3 eV of the conduction-band bottom: 92% Se 4p, 3% F 2p, 1% V 3d and 4% in other orbitals. The lowest empty state itself is 78% Se 4p, 3% V 3d, 3% F 2p and 17% in other orbitals. The analysis covers only V 3d, Se 4p and F 2p, so any other shell, such as the s of V, counts among the other orbitals, however large its part. The U lowers the filled states of the shell that it acts on and raises the empty ones, so these figures depend on its size.", "The remaining notes are on the crystal's structure and ground state.", "The crystal's relaxation moved far from the starting structure.", "The electrons with a U may settle in several states, and this is the lowest that a search found in this cell."]}, "run_times": {"this_property": ["Our DFT code, r²SCAN+U+rVV10 single point with density of states, 2 runs (16 atoms, 891-point k-mesh for the density of states, spin-polarised): 93 s (150 k-points) and 2.1 min (392 k-points) on 16 vCPUs (AMD EPYC)."]}}